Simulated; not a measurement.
{"formula": "HoAl3(BO3)4", "space_group": "R32", "property": "point defect", "of": {"defect": "Ho vacancy"}, "method": {"name": "r²SCAN supercell at one k-point, searched from several starting structures in PBEsol, corrected for its size, and set against HSE06's band edges", "program": "VASP 6.6.1, with our DFT code for the band edges and the permittivity, and pydefect 0.10.1 for the correction", "known_error": "This sort of defect wasn't checked systematically, but donors' levels deeper than 0.1 eV were 0.4 eV from measured ones on average, and anion vacancies' 0.6 eV, and localised holes were up to 0.8 eV too deep; formation energies were 0.5 eV off for Schottky and Frenkel pairs, nearly all in halides, and a like calculation of neutral oxygen vacancies was 0.8 eV off."}, "notes": ["Charges from +1 to −3 were calculated, in a supercell of 120 atoms whose images lie 11.0 Å apart. There, at one mean-value k-point, away from Γ, VASP relaxed 25 defect structures with PBEsol, and then, with r²SCAN, the best at each charge that the defect held. A relaxation stops, often at its first step in the second functional, once it is predicted to gain under 4 meV more in the first or 8 meV in the second, and that gain is counted. One that runs out of steps may have up to 50 meV left. The size correction (after Kumagai and Oba) uses a static permittivity of 9.7 to 11.0 by axis.", "Aligned by the mean electrostatic potential, HSE06's valence-band top lies 0.92 eV below r²SCAN's, and its conduction-band bottom 0.28 eV above r²SCAN's, whose gap is 6.32 eV with the supercell's settings. The 4f electrons of Ho are held in the core, so any band edge, level or trapping that they would bring is left out. Unless it is said below, a deep level stays put while those edges move, so its depth changes by that edge's shift.", "The remaining notes are on the crystal's structure and ground state.", "Ho is calculated as trivalent, with its 4f electrons held in the core, so their moment and levels are left out. Its PAW file is pslibrary's, regenerated with an added f projector that was set by agreement with VASP.", "The gap in r²SCAN is usually too narrow, but the 4f levels that are left out, above all Pr's and Tb's, can really lie inside a wide gap, and make the real one narrower still."], "caution": "Some of these results are doubtful; see the notes after them.", "values": {"host_band_gap_eV": 7.53, "stable_charges": null, "transition_levels": [{"charges": "-1/-2", "above_valence_band_eV": null, "below_conduction_band_eV": null}, {"charges": "-2/-3", "above_valence_band_eV": 2.78, "below_conduction_band_eV": 4.74, "kind": "hole localised at the defect"}], "formation_energy_with_fermi_level_at_valence_band_top_eV": {"+1": 4.4, "-1": null, "-2": 8.63, "-3": 11.41}, "formation_energy_with_fermi_level_in_mid_gap_eV": 0.12, "growth_for_these_energies": {"favours_the_defect": "most", "chemical_potentials_from_elements_at_0_K_eV": {"Ho": -9.35}, "in_equilibrium_with": ["O₂ gas at 1000 K and 1 bar", "solid Al₈O₅(BO₄)(BO₃)₃", "solid Al₄B₆O₁₅ from the Materials Project"]}, "opposite_growth": {"chemical_potentials_from_elements_at_0_K_eV": {"Ho": -3.95}, "in_equilibrium_with": ["solid HoBO₃ from the Materials Project", "solid B₆O from the Materials Project", "solid Al₅O₆(BO₃) from the Materials Project"], "adds_to_formation_energy_eV": 5.39}, "unpaired_electrons_outside_4f_shells": {"-2": 1, "-3": 0}, "capture_of_a_carrier": {"charge_before": -2, "captures": "electron", "zero_phonon_line_eV": 4.74, "relaxation_energy_eV": 1.31, "mean_phonon_energy_meV": 109, "huang_rhys_factor": 12.0, "classical_barrier_to_nonradiative_capture_eV": 2.26, "emission_peak_if_radiative_eV": 3.44, "emission_width_at_300_K_eV": 0.9}}, "structure": {"cell": {"a": 9.276, "c": 7.208}, "sites": [["Ho", "3a", 0, 0, 0], ["Al", "9d", 0.5556, 0, 0], ["B", "3b", 0, 0, 0.5], ["B", "9e", 0.4433, 0, 0.5], ["O", "9e", 0.5916, 0, 0.5], ["O", "9e", 0.8512, 0, 0.5], ["O", "18f", 0.033, 0.2164, 0.1872]], "relaxed_in": "r²SCAN", "starting_structure": "a measured one from the Crystallography Open Database"}, "ground_state": {"method": "r²SCAN", "program": "our DFT code", "energy_above_hull_meV_per_atom": 0, "magnetic_order_without_4f_moments": "none"}, "notes_on_the_results": {"notes": ["The level (−1/−2) isn't given: a further hole may well be held like the one before it, but this method can't show how deeply. At the level (−2/−3) the hole is localised on a single O (one with 1 Al and 1 B neighbours). Its energy is taken from the orbital that it empties, in the distorted cell with that orbital filled, since r²SCAN would spread it out, and moves with the valence-band top from r²SCAN to HSE06.", "At a charge of −3, its 6 nearest O (at first 2.31 Å away) move about 0.15 Å outwards. At a charge of +1, with two unpaired electrons and 72% of the atoms' spin on two O, one O atom nearby moves 2.2 Å, into the empty site, and then has 1 O at 1.29 Å. At a charge of −2 the defect has the localised hole. 78% of its orbital is on one O, with 10% on another O nearby. The first O's bond to B, of 1.32 Å, lengthens by 0.06 Å, and its bond to Al, of 1.76 Å, lengthens by 0.15 Å.", "At a charge of −2 the defect can capture an electron from the conduction-band bottom, which frees 4.74 eV. The atoms then move, by 1.9 amu^½ Å in mass-weighted distance, and give 1.31 eV to phonons, so the emission peaks at 3.44 eV. Of that relaxation, 0.39 eV is the correction for the cell's size, mostly for the ions' polarisation beyond it. The motion and its forces are only those within the cell. By the forces that set off that motion, the phonons' mean energy is 109 meV, and so the Huang–Rhys factor is 12. That makes the band 0.89 eV wide at half its height in the cold, and 0.90 eV at 300 K. The two states' parabolas cross 2.3 eV up, which is the classical barrier to capture without light. Any error in HSE06's gap passes into these energies. Stiff modes rule the phonons' mean energy, so the Huang–Rhys factor is a lower bound. The electron is taken from its band's edge, though by this method it first traps itself in this crystal, by 1.22 eV, which would lower the zero-phonon line by as much. In our tests in GaN, this method's emission peaks were 0.15 to 0.9 eV too low.", "At a charge of +1 at least one starting structure didn't settle, or rearranged the whole cell, and is left out. At a charge of −1 or above, the vacancy's holes can bond the anions around it in many ways. So further starting structures brought those anions together, or moved one towards the empty site. The most promising new structures, if any, were also relaxed in r²SCAN, and count where it finds them clearly lower. A still lower one isn't ruled out.", "These further numbers aren't settled. A state at a charge of −1 isn't counted, since this method can't put a further, loosely held hole on the same footing as the trapped first one. If it is counted, then by r²SCAN's own states, at +1, 0, −1, −2 and −3, without the trapped one, (+1/−1) lies 1.42 eV above the valence-band top, and (−1/−2) lies 1.87 eV above the valence-band top.", "By this method a hole also traps itself in the perfect crystal, by 1.00 eV, so no more than the rest of its depth binds it to the defect. Whether a charge more positive than −1 is stable isn't known, since that turns on an energy that this method can't give.", "These numbers aren't settled, and are only for information. The charges that came out stable are +1, −2 and −3. With the Fermi level at the valence-band top, the formation energy came out at 5.94 eV at a charge of 0 and 8.38 eV or less at −1. A bound isn't a run's energy, but that of the next charge with a weakly bound carrier added. Counted from the valence-band top, the runs put the level (+1/−2) at 1.41 eV.", "O₂ is taken as no richer than at 1000 K and 1 bar, and all else is at 0 K. With the Fermi level less than 3.72 eV below the conduction-band bottom its energy is below zero, so it would form until it had pushed the Fermi level back.", "The size correction reaches 2.5 eV, so the energy at a charge of −3 is less sure. Each charge's spin was chosen at a k-point that splits degenerate levels, and in PBEsol unless another came close there, so a higher one may be the true one. Only the nearest neighbours are listed, so longer bonds may be left out. HSE06 often makes so wide a gap too narrow, by a few tenths of an eV or, in the widest, by over 2 eV, so levels may lie further from one edge or both than is given, and one just inside the true gap may be missed. The edges' error also passes into the formation energies of charged states, and of those with a shallow or localised carrier."]}, "run_times": {"this_property": ["Our DFT code, r²SCAN single point (20 atoms, 4×4×4 k-mesh): 17 s on 4 vCPUs (Intel Xeon).", "Our DFT code, HSE06 single point with band energies (20 atoms, 28 k-points, bands at 4 k-points): 47 s on 16 vCPUs (Intel Xeon).", "Our DFT code, r²SCAN single point with band energies (20 atoms, 100 k-points, bands at 4 k-points): 16 s on 4 vCPUs (Intel Xeon).", "Our DFT code, r²SCAN DFPT Γ-point phonons, permittivity and Born charges with their ground state (20 atoms, 4×4×4 k-mesh): 4.5 min on 16 vCPUs (AMD EPYC).", "pydefect, finite-size charge corrections, 33 runs: 2 to 8 s each on 4 vCPUs, summing to 96 s.", "Its runs, timed or not, include those on the perfect crystal, and any on an element, but not those behind its hull of competing phases."]}}